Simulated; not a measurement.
{"formula": "SiC3H9Cl", "space_group": "P2_1/m", "property": "band gap", "method": {"name": "HSE06, without phonons or spin–orbit coupling, but for the values that name the coupling", "program": "dft", "known_error": "In our tests on crystals of molecules or rare-gas atoms, HSE06's gap was 2 to 4.6 eV narrower than our G₀W₀'s and 3.8 narrower than one measured band gap, though 0.3 above one edge of absorption."}, "values": {"band_gap_eV": 7.31, "gap_type": "direct", "valence_top_at": "Γ", "conduction_bottom_at": "Γ", "least_direct_gap_eV": 7.31, "band_gap_with_spin_orbit_eV": 7.31}, "structure": {"cell": {"a": 6.113, "b": 7.554, "c": 6.532, "beta": 91.5}, "sites": [["Si", "2e", 0.1778, 0.25, 0.3184], ["C", "2e", 0.2688, 0.25, 0.5915], ["C", "4f", 0.2597, 0.0457, 0.1827], ["H", "2e", 0.4475, 0.25, 0.6032], ["H", "4f", 0.1971, 0.0441, 0.0247], ["H", "4f", 0.2099, 0.1323, 0.6697], ["H", "4f", 0.2005, 0.5726, 0.26], ["H", "4f", 0.4382, 0.0379, 0.1796], ["Cl", "2e", 0.8322, 0.25, 0.3176]], "relaxed_in": "r²SCAN+rVV10", "starting_structure": "a measured one from the Crystallography Open Database"}, "ground_state": {"method": "r²SCAN+rVV10", "program": "dft", "energy_above_hull_meV_per_atom": 10, "band_gap_eV": 6.38, "magnetic_order": "none"}, "notes_on_the_results": {"notes": ["Spin–orbit coupling doesn't change the gap in r²SCAN on this structure, and so is taken not to change HSE06's.", "The remaining notes are on the crystal's structure and ground state.", "Its volume ends 8% smaller than in the measured structure from which it began. The calculation leaves out thermal and zero-point expansion."]}, "run_times": {"this_property": ["HSE06 single point with band energies (28 atoms, 3×3×3 k-mesh, bands at 9 k-points): 14 s on 16 vCPUs (AMD EPYC).", "r²SCAN single point (28 atoms, 36 k-points): 8 s on 4 vCPUs (AMD EPYC).", "r²SCAN single point (28 atoms, 144 k-points): 7 s on 16 vCPUs (AMD EPYC).", "r²SCAN single point with band energies, 2 runs (28 atoms, 36 k-points): 7 s (bands at 20 k-points) and 11 s (bands at 98 k-points) on 16 vCPUs (AMD EPYC).", "r²SCAN+SOC single point with band energies (28 atoms, 36 k-points, with a search for the band edges over many further k-points): 11 s on 16 vCPUs (AMD EPYC).", "Together these used 14 vCPU-minutes.", "Of these, the runs added for a study of the band edges with spin–orbit coupling (methods run: r²SCAN, r²SCAN+SOC) used 10 vCPU-minutes.", "A calculation may also rest on runs that weren't added for it."]}}